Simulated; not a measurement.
{"formula": "LuNbO4", "space_group": "P2/c", "property": "point defect", "of": {"defect": "Nb on Lu's site"}, "method": {"name": "DD-RSH-CAM supercell at one k-point, with the atoms held where r²SCAN left them after a search in PBEsol, and corrected for its size", "program": "VASP 6.6.1, with our DFT code for the band gap and the permittivities, and pydefect 0.10.1 for the correction"}, "notes": ["Charges from +2 to −2 were calculated, in a supercell of 96 atoms whose images lie 10.7 Å apart. There, at one mean-value k-point, away from Γ, VASP relaxed 21 defect structures with PBEsol, and then, with r²SCAN, the best at each charge that the defect held. A relaxation stops, often at its first step in the second functional, once it is predicted to gain under 4 meV more in the first or 8 meV in the second, and that gain is counted. One that runs out of steps may have up to 50 meV left. The size correction (after Kumagai and Oba) uses a static permittivity of 15 to 23 by axis.", "VASP then ran DD-RSH-CAM on five of the defect's structures and on the perfect cell, with the atoms held. Those are the states that were stable in r²SCAN or might become so, with any other spin that lay lowest in PBEsol but that neither of the two could hold, and the hybrid hasn't tested any other charge. The valence-band top is the perfect cell's highest level, moved by r²SCAN's step from its k-point to the true top, and the gap of 6.0 eV is DD-RSH-CAM's by our DFT code. DD-RSH-CAM's share of exact exchange falls from 100% at short range to 21% at long range, which is the inverse of the crystal's electronic permittivity, and is half way between at 0.3 Å. Where a band edge is made of d levels whose shell isn't full, DD-RSH-CAM's gap can be far too wide: by 1 to 3 eV in the monoxides from MnO to NiO (Liu et al., 2020, J. Phys.: Condens. Matter 32, 015502). In our tests it is 0.7 eV too wide in TiO₂, whose shell is empty, and in LiCoO₂, whose cobalt has no moment, it is 6.5 eV where HSE06 gives 4.2.", "Where Nb has a partly filled d or f shell, its levels are less sure, since its structures and spins come from semilocal functionals, and a hybrid too can misplace such a shell.", "Each charge's spin was chosen at a k-point that splits degenerate levels, and in PBEsol unless another came close there, so a higher one may be the true one. Only the nearest neighbours are listed, so longer bonds may be left out.", "The remaining notes are on the crystal's structure and ground state.", "In a wide-gap oxide of Ti, V, Nb, Ta, Mo or W, the gap in r²SCAN is typically 0 to 15% below the measured edge of absorption, by our tests."], "caution": "Some of these results are doubtful; see the notes after them.", "structure": {"cell": {"a": 5.051, "b": 5.358, "c": 5.246, "beta": 95.29}, "sites": [["Lu", "2e", 0, 0.2409, 0.25], ["Nb", "2f", 0.5, 0.7088, 0.25], ["O", "4g", 0.2503, 0.0744, 0.5891], ["O", "4g", 0.2605, 0.4403, 0.9799]], "relaxed_in": "r²SCAN", "starting_structure": "a calculated one from the Materials Project"}, "values": {"host_band_gap_eV": 6.02, "stable_charges": null, "transition_levels": [{"charges": "+2/+1", "above_valence_band_eV": 3.32, "below_conduction_band_eV": 2.7}, {"charges": "+1/0", "above_valence_band_eV": 4.78, "below_conduction_band_eV": 1.23}]}, "ground_state": {"method": "r²SCAN", "program": "our DFT code", "energy_above_hull_meV_per_atom": 0, "magnetic_order": "none"}, "notes_on_the_results": {"notes": ["A charge of −2 isn't counted, since its last carriers may belong to the host, and stay near the defect only in so small a cell. But it may be a real state of the defect.", "As the Fermi level rises through the gap, the defect's charge seems to go from +2 to +1, then 0, then −2. (+2/+1) lies 3.32 eV above the valence-band top and 2.70 eV below the conduction-band bottom. (+1/0) lies 4.78 eV above the valence-band top and 1.23 eV below the conduction-band bottom. (0/−2) isn't settled, and came out 5.33 eV above the valence-band top and 0.69 eV below the conduction-band bottom. It takes more than one electron at once (negative U), and there the charge −1 lies 0.13 eV higher.", "Counting from the valence-band top, the study from r²SCAN's energies, in HSE06's gap of 5.0 eV, has (+2/+1) at 3.05 eV; (+1/0) at 4.07 eV; (0/−1) at 4.41 eV. That puts (+2/+1) 1.92 eV, (+1/0) 0.90 eV and (0/−1) 0.56 eV below HSE06's conduction-band bottom.", "At a charge of +2, it has 8 O at 2.07 to 2.25 Å, where Lu had 8 O at 2.27 to 2.41 Å. At a charge of +1, with one unpaired electron and 95% of the atoms' spin on one Nb, it has 8 O at 2.15 to 2.28 Å, where Lu had 8 O at 2.27 to 2.41 Å. At a charge of 0, with two unpaired electrons and 82% of the atoms' spin on one Nb, it has 8 O at 2.18 to 2.40 Å, where Lu had 8 O at 2.27 to 2.41 Å. At a charge of −2, with two unpaired electrons and 92% of the atoms' spin on four Nb, it has 8 O at 2.17 to 2.41 Å, where Lu had 8 O at 2.27 to 2.41 Å.", "At a charge of −2, DD-RSH-CAM leaves a force of 2.6 eV/Å, net of any in the perfect cell, on an atom, so that state might gain up to some tenths of an eV by relaxing.", "Another form of this crystal is 5 meV per atom lower, so this one may be unstable to a distortion that this supercell can't hold."], "on_the_method": {"known_error": "This sort of defect wasn't checked systematically, but donors' levels deeper than 0.1 eV were 0.4 eV from measured ones on average, and anion vacancies' 0.2 eV."}}, "run_times": {"this_property": ["Our DFT code, r²SCAN DFPT permittivity and Born charges with their ground state (12 atoms, 72 k-points, further k-points of its own for the field's response): 12 s on 16 vCPUs (AMD EPYC).", "Our DFT code, RPA@r²SCAN dielectric matrix at one q-point with its ground state (12 atoms, 4 k-points, 1,269 empty bands, 150 eV screening cutoff): 16 s on 16 vCPUs (AMD EPYC).", "Our DFT code, DD-RSH-CAM single point (12 atoms, 40 k-points): 34 s on 16 vCPUs (Intel Xeon).", "Our DFT code, DD-RSH-CAM's screened stand-in single point with band energies (12 atoms, 40 k-points, bands at 3 k-points): 67 s on 16 vCPUs (AMD EPYC).", "Our DFT code, r²SCAN single point (12 atoms, 72 k-points): 8 s on 4 vCPUs (Intel Xeon).", "Our DFT code, HSE06 single point with band energies (12 atoms, 40 k-points, bands at 3 k-points): 52 s on 16 vCPUs (AMD EPYC).", "Our DFT code, r²SCAN single point with band energies (12 atoms, 160 k-points, bands at 4 k-points): 13 s on 4 vCPUs (Intel Xeon).", "Our DFT code, r²SCAN DFPT Γ-point phonons, permittivity and Born charges with their ground state (12 atoms, 72 k-points, further k-points of its own for the field's response): 25 s on 16 vCPUs (AMD EPYC).", "pydefect, finite-size charge corrections, 24 runs: 2 to 3 s each on 4 vCPUs, summing to 53 s.", "Its runs, timed or not, include those on the perfect crystal, and the semilocal search for the defect's structures."]}}